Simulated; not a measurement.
{"formula": "BaGeTeO6", "space_group": "P-6c2", "property": "point defect", "of": {"defect": "N on O's site"}, "method": {"name": "DD-RSH-CAM supercell at one k-point, with the atoms held where r²SCAN left them after a search in PBEsol, and corrected for its size", "program": "VASP 6.6.1, with our DFT code for the band gap and the permittivities, and pydefect 0.10.1 for the correction", "known_error": "Four deep acceptors' levels were 0.4 to 1.2 eV deeper than measured."}, "notes": ["Charges from +1 to −1 were calculated, in a supercell of 72 atoms whose images lie 10.2 Å apart. There, at one mean-value k-point, away from Γ, VASP relaxed eleven defect structures with PBEsol, and then, with r²SCAN, the best at each charge that the defect held. A relaxation stops, often at its first step in the second functional, once it is predicted to gain under 4 meV more in the first or 8 meV in the second, and that gain is counted. One that runs out of steps may have up to 50 meV left. The size correction (after Kumagai and Oba) uses a static permittivity of 7.7 to 9.7 by axis.", "VASP then ran DD-RSH-CAM on three of the defect's structures and on the perfect cell, with the atoms held. Those are the states that were stable in r²SCAN or might become so, and the hybrid hasn't tested any other charge. The valence-band top is the perfect cell's highest level, moved by r²SCAN's step from its k-point to the true top, and the gap of 7.0 eV is DD-RSH-CAM's by our DFT code. These values leave out spin–orbit coupling, which hardly changes the ground state's gap. DD-RSH-CAM's share of exact exchange falls from 100% at short range to 31% at long range, which is the inverse of the crystal's electronic permittivity, and is half way between at 0.3 Å.", "Each charge's spin was chosen at a k-point that splits degenerate levels, and in PBEsol unless another came close there, so a higher one may be the true one. Only the nearest neighbours are listed, so longer bonds may be left out.", "In our tests on nine oxides of Zn, Cd or main-group metals, DD-RSH-CAM's gap was always wider than the measured one, by 0.7 eV on average. So this gap may be too wide, and levels may lie nearer one edge or both than is given.", "The remaining notes are on the crystal's structure and ground state.", "The gap in r²SCAN is typically 20 to 30% too narrow, by our tests."], "caution": "Some of these results are doubtful; see the notes after them.", "structure": {"cell": {"a": 5.109, "c": 11.669}, "sites": [["Ba", "2b", 0, 0, 0.25], ["Ge", "2c", "1/3", "2/3", 0], ["Te", "2e", "2/3", "1/3", 0], ["O", "12l", 0.0039, 0.3885, 0.093]], "relaxed_in": "r²SCAN", "starting_structure": "a calculated one from the Open Quantum Materials Database"}, "values": {"host_band_gap_eV": 6.97, "stable_charges": [1, 0, -1], "transition_levels": [{"charges": "+1/0", "above_valence_band_eV": 2.83, "below_conduction_band_eV": 4.14}, {"charges": "0/-1", "above_valence_band_eV": 4.5, "below_conduction_band_eV": 2.48}]}, "ground_state": {"method": "r²SCAN", "program": "our DFT code", "energy_above_hull_meV_per_atom": 0, "magnetic_order": "none"}, "notes_on_the_results": {"notes": ["As the Fermi level rises through the gap, the defect's charge goes from +1 to 0, then −1. (+1/0) lies 2.83 eV above the valence-band top and 4.14 eV below the conduction-band bottom. (0/−1) lies 4.50 eV above the valence-band top and 2.48 eV below the conduction-band bottom.", "Counting from the valence-band top, the study from r²SCAN's energies, in HSE06's gap of 4.9 eV, has (+1/0) at 1.31 eV; (0/−1) at 2.91 eV. That puts (+1/0) 3.64 eV and (0/−1) 2.04 eV below HSE06's conduction-band bottom.", "At a charge of −1, it has 1 Ge at 1.87 Å, 1 Te at 1.92 Å and 1 Ba at 2.64 Å, where O had 1 Ge at 1.91 Å, 1 Te at 1.93 Å and 1 Ba at 2.69 Å. At a charge of 0, with one unpaired electron and 83% of the atoms' spin on one N, it has 1 Ge at 1.95 Å, 1 Te at 2.02 Å and 1 Ba at 2.75 Å, where O had 1 Ge at 1.91 Å, 1 Te at 1.93 Å and 1 Ba at 2.69 Å. At a charge of +1, with two unpaired electrons and 72% of the atoms' spin on one N, it has 1 Ge at 2.02 Å, 1 Te at 2.06 Å, 1 O at 2.30 Å and 1 Ba at 2.90 Å, where O had 1 Ge at 1.91 Å, 1 Te at 1.93 Å, 1 O at 2.46 Å and 1 Ba at 2.69 Å.", "At a charge of −1, DD-RSH-CAM leaves a force of 0.9 eV/Å, net of any in the perfect cell, on an atom, so that state might gain up to some tenths of an eV by relaxing."]}, "run_times": {"this_property": ["Our DFT code, r²SCAN DFPT permittivity and Born charges with their ground state (18 atoms, 50 k-points, further k-points of its own for the field's response): 37 s on 4 vCPUs (Intel Xeon 6975P-C).", "Our DFT code, RPA@r²SCAN dielectric matrix at one q-point with its ground state (18 atoms, 4 k-points, 1,101 empty bands, 150 eV screening cutoff): 24 s on 16 vCPUs (AMD EPYC).", "Our DFT code, DD-RSH-CAM single point (18 atoms, 32 k-points): 35 s on 16 vCPUs (AMD EPYC).", "Our DFT code, DD-RSH-CAM's screened stand-in single point with band energies (18 atoms, 32 k-points, bands at 1 k-point): 54 s on 16 vCPUs (AMD EPYC).", "Our DFT code, r²SCAN single point (18 atoms, 50 k-points): 15 s on 4 vCPUs (AMD EPYC).", "Our DFT code, HSE06 single point with band energies (18 atoms, 32 k-points, bands at 1 k-point): 45 s on 16 vCPUs (AMD EPYC).", "Our DFT code, r²SCAN single point with band energies (18 atoms, 108 k-points, bands at 4 k-points): 20 s on 4 vCPUs (AMD EPYC).", "Our DFT code, r²SCAN DFPT Γ-point phonons, permittivity and Born charges with their ground state (18 atoms, 50 k-points, further k-points of its own for the field's response): 74 s on 16 vCPUs (Intel Xeon).", "pydefect, finite-size charge corrections, 12 runs: 2 to 3 s each on 4 vCPUs, summing to 25 s.", "Its runs, timed or not, include those on the perfect crystal, and the semilocal search for the defect's structures."]}}